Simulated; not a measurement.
{"formula": "U2Ni2In", "space_group": "P4/mbm", "property": "plasma frequency and Fermi velocity", "method": {"name": "r²SCAN", "program": "The DFT code and BoltzTraP2 26.3.1", "known_error": "In our tests on 28 metals, its plasma frequencies missed the measured ones by 13% in the median and were mostly too high, most of all in the magnets Fe and FeSn, at 1.7 and 2.6 times the measured."}, "notes": ["BoltzTraP2 interpolated the bands from 644 irreducible k-points. The sums over the Fermi surface are at 300 K, without spin–orbit coupling. The plasma frequency is Drude's, unscreened. All electrons are taken to have one mean free path λ, which isn't calculated. Correlations that make electrons heavier are left out.", "In reality an actinide's 5f bands are much changed by spin–orbit coupling and by correlation, which are left out, so these figures are only a rough guide wherever those bands reach the Fermi level.", "These are the figures of the magnetic order that is given, and can change much with that order.", "The remaining notes are on the crystal's structure and ground state.", "A partly filled 5f shell has several states in r²SCAN, and a calculation can end in one that is up to 0.1 eV per atom above the lowest, with another gap and another ranking of the magnetic orders. In our tests, r²SCAN's volumes for metals with moments on uranium ran from 4% too small to 7% too large.", "DFT can miss strong correlation in the 5f bands of uranium, so the real states at the Fermi level may be quite different.", "r²SCAN can give a metal moments that are too large, or that the real one lacks, and can choose the wrong order."], "caution": "The crystal's structure or ground state is in some doubt; see the notes after the results.", "structure": {"cell": {"a": 7.479, "c": 3.522}, "sites": [["U", "4g", 0.1722, 0.6722, 0], ["Ni", "4h", 0.3749, 0.8749, 0.5], ["In", "2b", 0, 0, 0.5]], "relaxed_in": "r²SCAN", "starting_structure": "a calculated one from the Materials Project"}, "values": {"plasma_frequency_eV": 1.7, "rms_fermi_velocity_1e5_m_per_s": 1.67, "resistivity_times_mean_free_path_1e-16_ohm_m2": 31.8, "lowest_plasma_frequency_eV": 1.52, "highest_plasma_frequency_eV": 2.01, "resistivity_times_mean_free_path_along_best_axis_1e-16_ohm_m2": 23.8, "resistivity_times_mean_free_path_along_worst_axis_1e-16_ohm_m2": 38.3}, "ground_state": {"method": "r²SCAN", "program": "dft", "energy_above_hull_meV_per_atom": 98, "magnetic_order": "antiferromagnetic"}, "notes_on_the_results": {"notes": ["The plasma frequency is 1.52 eV in the ab plane and 2.01 along c, with a root mean square of 1.70. On their own k-mesh, these sums have 0.79 states per eV and atom at the Fermi level.", "The resistivity times λ is 38.3 × 10⁻¹⁶ Ω m² in the ab plane and 23.8 along c, with a harmonic mean of 31.8.", "The remaining notes are on the crystal's structure and ground state.", "The ground state's moments on uranium are the spins alone, without the orbital moments that spin–orbit coupling brings. The real moments on uranium, and their order, may be quite different, and in many such metals they vanish."]}, "run_times": {"this_property": ["r²SCAN single point with band energies, 12 runs (20 atoms, 256 k-points, spin-polarised): from 10 min (bands at 94 k-points) to 18 min (bands at 160 k-points) on 16 vCPUs (AMD EPYC), summing to 2.6 h.", "BoltzTraP2, band interpolation and Boltzmann transport, 4 runs (20 atoms, 36 bands): from 6 s (42 irreducible k-points) to 10 s (644 irreducible k-points) on 4 vCPUs, summing to 29 s.", "Together these used 42 vCPU-hours."]}}